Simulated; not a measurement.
{"formula": "La2Si4CN6", "space_group": "Pnma", "property": "electronic permittivity and Born charges", "method": {"name": "HSE06 perturbation theory, with the ions held, on the structure from r²SCAN", "program": "dft", "known_error": "In our tests of HSE06 on 19 crystals without moments, the electronic permittivity was typically 2% from the measured one, and at worst 35% too low."}, "notes": ["Those differ slightly, which adds to the error of any difference between the runs, and can by itself fail a check.", "The indices and the reflectance, at normal incidence, hold well below the gap and above the vibrations, and the polarisability is by Clausius and Mossotti's relation. A single permittivity is a mean over directions, and the single index and the reflectance follow from the mean electronic permittivity. The principal indices are listed lowest first, and the birefringence is their spread.", "Tensors have x along a and y in the plane of a and b, and a Born tensor is that of the atom at its site's listed position, with a row for each direction of the field. An element's sites are numbered in the structure's order.", "The remaining notes are on the crystal's structure and ground state.", "The gap in r²SCAN is typically 20 to 30% too narrow, by our tests."], "caution": "Some of these results are doubtful; see the notes after them.", "structure": {"cell": {"a": 10.179, "b": 6.014, "c": 10.551}, "sites": [["La", "4c", 0.05, 0.25, 0.1047], ["La", "4c", 0.4089, 0.25, 0.0612], ["Si", "4c", 0.0172, 0.25, 0.7399], ["Si", "4c", 0.2972, 0.25, 0.5758], ["Si", "8d", 0.2275, 0.0037, 0.3305], ["C", "4c", 0.2047, 0.25, 0.7369], ["N", "4c", 0.2693, 0.25, 0.2545], ["N", "4c", 0.4648, 0.25, 0.6069], ["N", "8d", 0.0548, 0.5206, 0.3335], ["N", "8d", 0.2225, 0.51, 0.9871]], "relaxed_in": "r²SCAN", "starting_structure": "a calculated one from the Materials Project"}, "values": {"electronic_permittivity": 5.41, "refractive_index": 2.33, "principal_refractive_indices": [2.3, 2.313, 2.363], "birefringence": 0.064, "reflectance_below_the_gap": 0.159, "electronic_polarisability_Å3_per_formula_unit": 22.9, "electronic_permittivity_tensor": [[5.29, 0, 0], [0, 5.35, 0], [0, 0, 5.59]], "born_charges_e": [{"site": "La1", "mean": 4.2, "tensor": [[3.98, 0, 0.41], [0, 4.06, 0], [0.43, 0, 4.56]]}, {"site": "La2", "mean": 4.24, "tensor": [[4.24, 0, 0.32], [0, 4.04, 0], [0.43, 0, 4.45]]}, {"site": "Si1", "mean": 3.07, "tensor": [[3.47, 0, 0.03], [0, 2.82, 0], [0.06, 0, 2.92]]}, {"site": "Si2", "mean": 2.96, "tensor": [[2.55, 0, 0.09], [0, 3.12, 0], [-0.19, 0, 3.2]]}, {"site": "Si3", "mean": 3.09, "tensor": [[2.92, 0.16, 0.2], [0.09, 3.15, 0.08], [0.14, 0.03, 3.2]]}, {"site": "C", "mean": -2.47, "tensor": [[-2.6, 0, -0.01], [0, -2.4, 0], [0.08, 0, -2.42]]}, {"site": "N1", "mean": -2.96, "tensor": [[-2.52, 0, 0.2], [0, -3.37, 0], [0.17, 0, -3.0]]}, {"site": "N2", "mean": -3.04, "tensor": [[-3.05, 0, -0.04], [0, -2.43, 0], [0.05, 0, -3.66]]}, {"site": "N3", "mean": -3.1, "tensor": [[-3.45, -0.13, 0.08], [0, -3.03, 0.29], [0.01, 0.24, -2.82]]}, {"site": "N4", "mean": -2.99, "tensor": [[-2.52, 0.38, 0.51], [0.28, -3.04, -0.21], [0.31, -0.26, -3.4]]}]}, "ground_state": {"method": "r²SCAN", "program": "dft", "energy_above_hull_meV_per_atom": 0, "magnetic_order": "none"}, "notes_on_the_results": {"notes": ["The field's k-mesh was a little too coarse. So HSE06's response is corrected by two thirds of the change that r²SCAN shows from that mesh to a converged one, since HSE06's electronic permittivity changed by about that share in our tests. Uncorrected, the mean electronic permittivity is 5.39.", "The structure's stability wasn't tested in HSE06. In r²SCAN a vibration at Γ is imaginary, at 91i cm⁻¹."]}, "run_times": {"this_property": ["HSE06 single point (52 atoms, 12 k-points): 38 s on 16 vCPUs (Intel Xeon).", "HSE06 DFPT permittivity and Born charges with their ground state (52 atoms, 12 k-points): 33 min on 32 vCPUs (Intel Xeon).", "r²SCAN DFPT permittivity and Born charges with their ground state (52 atoms, 12 k-points): 6.7 min on 16 vCPUs (Intel Xeon).", "r²SCAN DFPT permittivity and Born charges with their ground state (52 atoms, 24 k-points, further k-points of its own for the field's response): 52 s on 16 vCPUs (AMD EPYC).", "Together these used 20 vCPU-hours."]}}